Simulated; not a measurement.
{"formula": "Nb3C", "space_group": "Pmmn", "property": "relaxed structure and formation energy", "method": {"name": "r²SCAN", "program": "dft", "known_error": "On alloys and other crystals with few anions or none in our tests, it missed measured formation enthalpies by 0.05 eV per atom and volumes by 1.5% on average. Its competing phases and elements may have used any of our builds. Put on one zero, their energies agreed within 0.13 meV per atom in nine of ten, but about one magnetic run in fifty ended in another state."}, "notes": ["A learned potential took the relaxation's first steps, and DFT finished it. No distortion of lower symmetry was looked for, except any that an order of spins or orbitals brings, so the crystal may be unstable against one.", "The hull is built from a list of measured and predicted phases of these elements, in the same method. Most of those were relaxed by a learned potential and then loosely by DFT, which in a few left the potential's cell as it was.", "In our tests the cohesive energies of 22 transition metals missed by 0.4 eV per atom on average, and a compound carries its elements' errors in proportion.", "The states at the Fermi level are averaged over about 0.1 eV.", "A label such as Nb1 counts that element's sites, in the structure's order.", "The formation energy is relative to bcc Nb and graphite.", "Our list of phases has no other structure of this formula, so none was compared."], "values": {"formation_energy_eV_per_atom": -0.362, "energy_above_hull_meV_per_atom": 81, "cohesive_energy_eV_per_atom": 7.09, "band_gap_eV": 0.0, "states_at_fermi_level_per_eV_per_atom": 0.46, "unenhanced_sommerfeld_coefficient_mJ_per_K2_per_mol_of_atoms": 1.1, "density_g_per_cm3": 7.89, "volume_Å3_per_atom": 15.29, "magnetic_order": "none", "dimensions_of_bonding": 3, "is_polar": false, "nearest_neighbours_Å": {"Nb–C": 2.12}, "neighbours": {"Nb1": "2 C at 2.32 Å (171° apart) and 14 Nb at 3.03 to 3.49 Å", "Nb2": "2 C at 2.12 and 2.14 Å (91° apart) and 13 Nb at 2.76 to 3.59 Å", "C": "6 Nb (2 at 2.12, 2 at 2.14 and 2 at 2.32 Å) [CNb₆ octahedron, angles 87 to 93°]"}, "lowest_mixture_of_other_formulas": [{"formula": "Nb2C", "space_group": "Pnma", "share_of_atoms": 0.75, "formation_energy_eV_per_atom": -0.591, "structure_is_from": "the Materials Project"}, {"formula": "Nb", "share_of_atoms": 0.25}], "energy_above_that_mixture_meV_per_atom": 81}, "structure": {"origin_choice": 2, "cell": {"a": 4.621, "b": 8.737, "c": 3.03}, "sites": [["Nb", "2a", 0.25, 0.25, 0.0508], ["Nb", "4e", 0.25, 0.5782, 0.3921], ["C", "2b", 0.25, 0.75, 0.8871]], "relaxed_in": "r²SCAN", "before_relaxation": {"source": "a calculated one from the Open Quantum Materials Database", "space_group": "Pmmn", "origin_choice": 2, "cell": {"a": 4.627, "b": 8.78, "c": 3.05}, "sites": [["Nb", "2a", 0.25, 0.25, 0.0552], ["Nb", "4e", 0.25, 0.5781, 0.3888], ["C", "2b", 0.25, 0.75, 0.8836]]}}, "notes_on_the_results": {"notes": ["No lower state came from starting with parallel spins."]}, "run_times": {"relaxation_and_ground_state": ["The learned potential PET-MAD, first guess at the structure, which DFT may not use (8 atoms): 14 s on 4 vCPUs (Intel Xeon).", "r²SCAN single point, 5 runs (8 atoms): from 4 s (270 k-points, light settings) to 13 s (270 k-points, spin-polarised, light settings) on 4 vCPUs, summing to 45 s.", "r²SCAN relaxation (8 atoms, 288 k-points, 6 steps): 13 s on 4 vCPUs (Intel Xeon 6975P-C).", "r²SCAN single point with band energies (8 atoms, 360 k-points, bands at 324 k-points): 24 s on 4 vCPUs (Intel Xeon Platinum 8259CL).", "Together these used 6.4 vCPU-minutes."]}}